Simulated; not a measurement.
{"series": "Pd adatoms on faces of Al", "what_changes": "the face", "about": "These values are gathered from the members' own records, and the series may have further members that aren't given here. A pair of members is compared in the methods that have both. The methods disagree on it if two put it in opposite orders, each by more than any stated margin, and it's otherwise too close to tell if one is within that margin. Signs are counted likewise. A percentage is null where the mean size is within the margin. Agreement between methods doesn't show that they're right.", "quantities": [{"quantity": "barrier for hopping, in the easiest direction, in eV", "methods_and_checks": ["Plane-wave PAW in the DFT code. Sites and paths were searched on a learned potential that was corrected to each member's first method, and were converged in every semilocal one, while any hybrid's values are single points. A barrier for hopping is the highest saddle on the lowest route that was found from the adatom's lowest site to a copy of it, less that site's energy. On flat faces, mostly of metals, r²SCAN+rVV10's barriers have a median error of 26% against 87 measurements, which misses our mark of 20%."], "members": [{"member": "Al(100)", "note": "Its own record lists a doubt, and the adatom is only metastable on the surface.", "r²SCAN+rVV10": 0.441, "RPBE": 0.486}, {"member": "Al(110)", "note": "Its own record lists a doubt, and the adatom is only metastable on the surface. A rearranged structure has an adsorption energy of -5.93 eV in r²SCAN+rVV10.", "r²SCAN+rVV10": 0.718, "PBEsol": 0.669, "RPBE": 0.64}, {"member": "Al(111)", "r²SCAN+rVV10": 0.057, "PBEsol": 0.036, "RPBE": 0.069}], "agreement": {"margin": 0.02, "all methods": {"on_each_member's_sign": {"agree": 3, "disagree": 0}, "on_each_pair's_order": {"agree": 3, "disagree": 0}}, "RPBE against r²SCAN+rVV10": {"on_each_member's_sign": {"agree": 3, "disagree": 0}, "on_each_pair's_order": {"agree": 3, "disagree": 0}, "mean_difference": -0.007, "mean_absolute_difference_as_percent_of_the_mean_size": 11.1, "mean_absolute_difference_in_changes_between_members_as_percent_of_their_mean_size": 18.6}, "PBEsol against r²SCAN+rVV10": {"on_each_member's_sign": {"agree": 2, "disagree": 0}, "on_each_pair's_order": {"agree": 1, "disagree": 0}, "mean_difference": -0.035, "mean_absolute_difference_as_percent_of_the_mean_size": 9.0, "mean_absolute_difference_in_changes_between_members_as_percent_of_their_mean_size": 4.2}}}, {"quantity": "barrier for exchange with a surface atom, in eV", "methods_and_checks": ["Plane-wave PAW in the DFT code. Sites and paths were searched on a learned potential that was corrected to each member's first method, and were converged in every semilocal one, while any hybrid's values are single points. In an exchange the adatom takes a surface atom's place, and that atom becomes the adatom. On flat faces, mostly of metals, r²SCAN+rVV10's barriers have a median error of 26% against 87 measurements, which misses our mark of 20%."], "members": [{"member": "Al(100)", "note": "Its own record lists a doubt, and the adatom is only metastable on the surface.", "RPBE": 0.278}, {"member": "Al(110)", "note": "Its own record lists a doubt, and the adatom is only metastable on the surface. A rearranged structure has an adsorption energy of -5.93 eV in r²SCAN+rVV10.", "r²SCAN+rVV10": 0.532, "PBEsol": 0.472, "RPBE": 0.497}]}, {"quantity": "adsorption energy, in eV", "methods_and_checks": ["Plane-wave PAW in the DFT code. Sites and paths were searched on a learned potential that was corrected to each member's first method, and were converged in every semilocal one, while any hybrid's values are single points. An adsorption energy is from the clean slab and the free atom, and is negative where the atom binds. Against 26 measured adsorption energies of metal atoms, nearly all on metals, r²SCAN+rVV10's median error is 26% (0.53 eV; always guessing the measured median gives 15%), and it binds too strongly in 21. That misses our mark of 10%."], "members": [{"member": "Al(100)", "note": "Its own record lists a doubt, and the adatom is only metastable on the surface.", "r²SCAN+rVV10": -5.427, "PBEsol": -5.672, "RPBE": -4.404}, {"member": "Al(110)", "note": "Its own record lists a doubt, and the adatom is only metastable on the surface. A rearranged structure has an adsorption energy of -5.93 eV in r²SCAN+rVV10.", "r²SCAN+rVV10": -5.67, "PBEsol": -5.768, "RPBE": -4.577}, {"member": "Al(111)", "r²SCAN+rVV10": -4.587, "PBEsol": -4.673, "RPBE": -3.712}], "agreement": {"margin": 0.02, "all methods": {"on_each_member's_sign": {"agree": 3, "disagree": 0}, "on_each_pair's_order": {"agree": 3, "disagree": 0}}, "PBEsol against r²SCAN+rVV10": {"on_each_member's_sign": {"agree": 3, "disagree": 0}, "on_each_pair's_order": {"agree": 3, "disagree": 0}, "mean_difference": -0.143, "mean_absolute_difference_as_percent_of_the_mean_size": 2.7, "mean_absolute_difference_in_changes_between_members_as_percent_of_their_mean_size": 14.7}, "RPBE against r²SCAN+rVV10": {"on_each_member's_sign": {"agree": 3, "disagree": 0}, "on_each_pair's_order": {"agree": 3, "disagree": 0}, "mean_difference": 0.997, "mean_absolute_difference_as_percent_of_the_mean_size": 19.1, "mean_absolute_difference_in_changes_between_members_as_percent_of_their_mean_size": 20.1}}}]}